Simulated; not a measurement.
{"formula": "Ti2GeO6", "space_group": "Ibam", "property": "lattice thermal conductivity", "of": {"temperature_K": 300}, "method": {"name": "harmonic phonons by finite displacements in r²SCAN", "program": "Our DFT code for the forces and phonopy 4.13 for the interpolation, with our own scripts for the force constants and sums", "known_error": "In our tests of r²SCAN, 11 of 136 crystals with a measured structure had an imaginary mode, and in 7 crystals whose lowest mode was at 20i to 73i cm⁻¹, VASP's lay within 9 cm⁻¹ of it."}, "notes": ["The remaining notes are on the crystal's structure and ground state.", "In a wide-gap oxide of Ti, V, Nb, Ta, Mo or W, the gap in r²SCAN is typically 0 to 15% below the measured edge of absorption, by our tests."], "caution": "Some of these results are doubtful; see the notes after them.", "values": {"conductivity_W_per_m_K": null}, "structure": {"cell": {"a": 5.346, "b": 11.778, "c": 9.852}, "sites": [["Ti", "8j", 0.2305, 0.335, 0], ["Ge", "4a", 0, 0, 0.25], ["O", "8j", 0.0996, 0.7023, 0], ["O", "16k", 0.1903, 0.0852, 0.3502]], "relaxed_in": "r²SCAN", "starting_structure": "a calculated one from the Alexandria database"}, "ground_state": {"method": "r²SCAN", "program": "our DFT code", "energy_above_hull_meV_per_atom": 119, "magnetic_order": "none"}, "notes_on_the_results": {"notes": ["No conductivity was calculated, since the Boltzmann equation needs every phonon to be real.", "There are imaginary modes at 3 of the 5 wavevectors that were calculated. The lowest calculated mode is 45i cm⁻¹ at Γ. It has 83% of its kinetic energy on O and 11% on Ti. O moves furthest. So the crystal would distort at 0 K, unless zero-point motion prevents it. Heat can make such a structure stable, which harmonic phonons can't show.", "The remaining notes are on the crystal's structure and ground state.", "The crystal's relaxation began in space group C2/c with 18 atoms in the primitive cell, and ended within 0.03 Å of the higher symmetry of space group Ibam."]}, "run_times": {"this_property": ["Our DFT code, r²SCAN single point, 69 runs: from 11 s (18 atoms, 64 k-points) to 41 s (36 atoms, 32 k-points) on 16 vCPUs (AMD EPYC), summing to 28 min.", "Our DFT code, r²SCAN DFPT permittivity and Born charges with their ground state (18 atoms, 36 k-points, further k-points of its own for the field's response): 15 s on 16 vCPUs (AMD EPYC).", "phonopy, phonon spectrum and thermal properties from given force constants (18 atoms): 4 s on 4 vCPUs (AMD EPYC).", "phonopy, phonon density of states from given force constants (18 atoms): 3 s on 4 vCPUs (AMD EPYC).", "Together these used 7.6 vCPU-hours."]}}